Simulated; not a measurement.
{"formula": "Ni2AuGe4", "space_group": "R-3m", "property": "electron–phonon coupling and superconductivity", "method": {"name": "Harmonic phonons and their coupling to the electrons by linear response in r²SCAN, without spin–orbit coupling, and then the isotropic Eliashberg equations, with an assumed μ* of 0.13, the conventional value (arXiv:cond-mat/9604124), which we take at the phonons' root mean square energy", "program": "dft", "known_error": "In our tests on 39 superconductors it gave 0.3 to 5.5 times the measured transition temperature, and typically 1.3 times, on 20 its λ was typically 1.5 times the value inferred from experiment, and a few metals that hardly superconduct, or don't, got transitions of up to 12 K."}, "notes": ["The mesh of phonons stands for a supercell 12 Å wide. The electrons' smearing of 0.4 eV, with which the phonons were calculated, can hide a weak charge-density wave. For the sums over the Fermi surface, the phonons and their coupling were interpolated onto a much denser mesh.", "Spin–orbit coupling is left out, which may matter with Au.", "In our test, V and two compounds of Ni got three to five times their measured transitions, and other crystals that are rich in V, Cr or Ni may too.", "A transition temperature of zero means that none was found down to 0.1 K.", "Our own script gets the gap at 0 K, which is Δ and not 2Δ, from the isotropic transition by Mitrović's fit, the coherence length from that gap, and the penetration depth from λ and the plasma energy, as means over directions for a crystal without defects."], "caution": "Some of these results are doubtful; see the notes after them.", "values": {"electron_phonon_coupling_lambda": 0.4, "lambda_by_the_element_that_moves": {"Ni": 0.09, "Au": 0.09, "Ge": 0.22}, "three_lowest_branches_share_of_lambda_percent": 28, "most_strongly_coupled_share_of_the_zone_that_gives_half_of_lambda_percent": 36, "superconducting_temperature_K": 0.2, "superconducting_temperature_at_other_mu_star_K": {"0.10": 0.49, "0.16": 0}, "superconducting_temperature_anisotropic_K": 0.53, "superconducting_temperature_by_mcmillans_formula_K": 0.24, "superconducting_temperature_by_allen_and_dynes_formula_K": 0.25, "superconducting_gap_meV": 0.03, "london_penetration_depth_nm": 41, "coherence_length_nm": 3900, "sommerfeld_coefficient_with_phonon_enhancement_mJ_per_K2_per_mol_of_formula_units": 7.5, "states_of_both_spins_at_fermi_level_per_eV_per_atom": 0.33, "plasma_energy_eV": 5.8, "root_mean_square_fermi_speed_1e6_m_per_s": 0.78, "coupling_weighted_logarithmic_mean_phonon_energy_meV": 12, "coupling_weighted_root_mean_square_phonon_energy_meV": 16, "lambda_times_mean_square_phonon_energy_meV2": 110, "phonon_energy_below_which_half_of_lambda_lies_meV": 13, "highest_phonon_energy_meV": 32}, "structure": {"cell": {"a": 3.897, "c": 25.288}, "sites": [["Ni", "6c", 0, 0, 0.1025], ["Au", "3a", 0, 0, 0], ["Ge", "6c", 0, 0, 0.1984], ["Ge", "6c", 0, 0, 0.395]], "relaxed_in": "r²SCAN", "starting_structure": "a calculated one from the Alexandria database"}, "ground_state": {"method": "r²SCAN", "program": "dft", "energy_above_hull_meV_per_atom": 26, "magnetic_order": "none"}, "notes_on_the_results": {"notes": ["The anisotropic transition temperature is from equations that let the gap vary over the Fermi surface, and follow the density of states away from the Fermi level. At a quarter of that temperature, the middle 90% of the states at the Fermi level have gaps of 0.019 to 0.116 meV, a spread of 164% of their mean. With a transition under 1 K, that spread is unsure, and isn't among the values.", "With an eighth of the points on the mesh for the Fermi surface, λ comes out within 1%, and the transition within 0.1 K. The full mesh's density of states is within 3% of the converged one. The phonons' own mesh wasn't refined. At q = (0, 0, 1.5) and q = (0.5, 0, 0.5) in the reciprocal axes of the cell that is given, where a distortion would double the primitive cell, the phonons are merely interpolated, so an instability there could be missed."]}, "run_times": {"this_property": ["r²SCAN single point, 2 runs (7 atoms): 7 s (100 k-points) and 15 s (800 k-points) on 4 vCPUs (Intel Xeon).", "r²SCAN relaxation (7 atoms, 432 k-points, 4 steps): 22 s on 4 vCPUs (Intel Xeon).", "r²SCAN relaxation (7 atoms, 800 k-points, 4 steps): 9 s on 16 vCPUs (Intel Xeon).", "r²SCAN DFPT electron–phonon coupling with its ground state, Boltzmann resistivity and Eliashberg equations (7 atoms, 432 k-points, 16-point q-mesh, 8,192-point fine k- and q-mesh): 9.8 min on 60 vCPUs (Intel Xeon).", "Together these used 9.9 vCPU-hours."]}}